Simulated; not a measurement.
{"formula": "SrZn2As2", "space_group": "P-3m1", "property": "point defect", "of": {"defect": "Li on Sr's site"}, "method": {"name": "HSE06 supercell at one k-point, with the atoms held where r²SCAN left them after a search in PBEsol, and corrected for its size", "program": "VASP 6.6.1, with our DFT code for the band gap and the permittivities, and pydefect 0.10.1 for the correction", "known_error": "Only two deep acceptors' levels were checked, which were 0.06 and 0.13 eV deeper than measured."}, "notes": ["Charges from +1 to −1 were calculated, in a supercell of 50 atoms whose images lie 10.3 Å apart. There, at one mean-value k-point, away from Γ, VASP relaxed nine defect structures with PBEsol, and then, with r²SCAN, the best at each charge that the defect held. A relaxation stops, often at its first step in the second functional, once it is predicted to gain under 4 meV more in the first or 8 meV in the second, and that gain is counted. One that runs out of steps may have up to 50 meV left. The size correction (after Kumagai and Oba) uses a static permittivity of 17 to 20 by axis.", "Only the nearest neighbours are listed, so longer bonds may be left out.", "A shallow level's depth isn't the hybrid's own, since the model takes its mass and permittivity from the study in r²SCAN."], "caution": "Some of these results are doubtful; see the notes after them.", "structure": {"cell": {"a": 4.214, "c": 7.271}, "sites": [["Sr", "1a", 0, 0, 0], ["Zn", "2d", "1/3", "2/3", 0.3713], ["As", "2d", "1/3", "2/3", 0.7278]], "relaxed_in": "r²SCAN", "starting_structure": "a calculated one from the Materials Project"}, "values": {"host_band_gap_eV": 1.14, "stable_charges": [0, -1], "transition_levels": [{"charges": "0/-1", "above_valence_band_eV": 0.01, "below_conduction_band_eV": 1.13, "kind": "shallow acceptor"}]}, "ground_state": {"method": "r²SCAN", "program": "our DFT code", "energy_above_hull_meV_per_atom": 0, "magnetic_order": "none"}, "notes_on_the_results": {"notes": ["VASP then ran HSE06 on two of the defect's structures and on the perfect cell, with the atoms held. Those are the states that were stable in r²SCAN or might become so, and the hybrid hasn't tested any other charge. The valence-band top is the perfect cell's highest level, moved by r²SCAN's step from its k-point to the true top, and the gap of 1.1 eV is HSE06's by our DFT code.", "As the Fermi level rises through the gap, the defect's charge goes from 0 to −1. (0/−1) is shallow: no deeper state of its hole was found, and a hydrogen-like model with a calculated band mass of 0.37 free-electron masses binds it by roughly 0.015 eV. No positive state was found to be stable in the gap.", "Counting from the valence-band top, the study from r²SCAN's energies, in the same gap, has (0/−1) shallow, about 0.015 eV from the valence-band top by a hydrogen-like model.", "At a charge of −1, it has 6 As at 3.05 to 3.13 Å and 6 Zn at 3.60 to 3.65 Å, where Sr had 6 As at 3.14 Å and 6 Zn at 3.63 Å.", "In HSE06 some of the charge is in a band at a charge of 0, so that state is left out.", "These further numbers aren't settled. A state at a charge of 0 isn't counted, since some of the charge is in a band. If it is counted, then by HSE06's own states, at 0 and −1, (0/−1) lies 0.17 eV inside the valence band. The energy of so spread a hole depends on the cell. At its one k-point, the perfect crystal's highest filled level lies 0.44 eV below the valence-band top, and the hole gains up to 0.12 eV by exchange with itself.", "The remaining notes are on the crystal's structure and ground state.", "Learned potentials relaxed some other structures of this formula and put them higher, and DFT didn't calculate them, so one may still be lower.", "At its size, the gap in r²SCAN is typically 20 to 40% too narrow, by our tests, and can be under half the real one."]}, "run_times": {"this_property": ["Our DFT code, r²SCAN single point (5 atoms, 144 k-points): 5 s on 4 vCPUs (Intel Xeon 6975P-C).", "Our DFT code, HSE06 single point with band energies (5 atoms, 196 k-points, bands at 2 k-points): 94 s on 16 vCPUs (AMD EPYC 7R43).", "Our DFT code, r²SCAN single point with band energies (5 atoms, 196 k-points, bands at 4 k-points): 3 s on 4 vCPUs (Intel Xeon 6975P-C).", "Our DFT code, r²SCAN DFPT Γ-point phonons, permittivity and Born charges with their ground state (5 atoms, 375 k-points, further k-points of its own for the field's response): 43 s on 16 vCPUs (AMD EPYC).", "pydefect, finite-size charge corrections, 9 runs: 2 to 4 s each on 4 vCPUs, summing to 30 s.", "Its runs, timed or not, include those on the perfect crystal, and the semilocal search for the defect's structures."]}}